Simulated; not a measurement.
{"fragment": "cyclo[C(CH2CH3)CH2CH2CHCH]", "formula": "C7H11", "face": "CoSi₂(110)", "about": "Part of a network of reactions for the thermal atomic layer deposition of CoSi2 on itself. The slab was cut from the crystal at rev-vdW-DF2's lattice (a = 5.349 Å), and is 7.6 Å thick, with its lowest 60% of atoms held and Co and Si outermost. In rev-vdW-DF2 its surface energy is 16% above that of the lowest face that was tried, (111), at chemical potentials midway between those of the film's equilibria with its two neighbouring solids. In rev-vdW-DF2's tests of this slab with Cl, CO and an adatom, a finer k-mesh than the energies' moved an energy of adsorption by up to 0.03 eV (1.8%), a wider cell (where the site was the same) by 0.02 eV (1.3%), and more held layers by 0.03 eV (1.8%), where the percentages are of those energies' mean size.", "method": "Plane-wave PAW DFT. rev-vdW-DF2 made the structures and vibrations, from starts that learned potentials proposed, and r²SCAN+rVV10, optB88-vdW and RPBE are single points on those structures. optB88-vdW is close kin to rev-vdW-DF2, so their agreement shows little, and RPBE has no dispersion, so it binds large fragments too weakly. A star marks what is adsorbed. Each fragment is alone in its cell on a clean face, where a film that grows is crowded and rough. Energies are electronic, with no zero-point energy unless they say so. The slab is Co30Si60, with its lowest 54 atoms held, in a cell of 1.21 nm² by 25 Å, with a dipole correction. Its k-mesh is 2×2 shifted for structures and 3×3 shifted for energies, which are extrapolated from a Gaussian smearing of 0.2 eV. Each energy had a search for lower electronic states. rev-vdW-DF2's also tested for a magnet, and the other methods have spin only where it found one. Free molecules and solids were relaxed in rev-vdW-DF2 too, in cells and meshes of their own, and each method has one cutoff for them and the slab. Atoms count as bonded within 1.22 times the sum of their covalent radii plus 0.1 Å, and hollows of different stacking aren't told apart. Wavenumbers are with the slab held still, so by the reduced mass the stretch of a bond to one of its atoms is too low, by up to about half where that atom is much the lighter.", "search": "The learned potential PET-MAD relaxed 112 starts, which were made by docking it at random sites. It then tried 96 changes to the lowest. Another learned potential relaxed 144 more starts. DFT relaxed 5 of the proposed structures.", "known_errors": ["Against 9 binding energies of H, O and small molecules on Ru, Rh and Ir, derived from measurements, the mean absolute error was 0.33 eV (29% of the mean size) in rev-vdW-DF2, 0.49 (43%) in r²SCAN+rVV10, 0.33 (29%) in optB88-vdW and 0.29 (25%) in RPBE. In rev-vdW-DF2, all of them were too strong. RPBE's error is mostly that of NH₃ and two alkanes, which it binds too weakly or not at all. In rev-vdW-DF2, 7 differences between them of over 0.2 eV (0.61 on average) were 25% off, and 100% had the right sign. So rev-vdW-DF2 missed our pass mark (0.2 eV and 25%, with differences under 50% off and 85% right in sign). Trends between faces are barely tested. No measured case had a halogen, a precursor or a large ligand, or was on Mo or a compound.", "A random 75 early fragments were searched again, about three times as hard and from another seed. In rev-vdW-DF2 that found a state over 0.1 eV lower (3% of a mean formation energy) in 6 of them, by at most 0.8 eV. The larger ones among them had had about 50 to 65 starts on PET-MAD, where later ones have 112."], "formation_energy_eV": {"reaction": "7 CH4(g) → cyclo[C(CH2CH3)CH2CH2CHCH]* + 8.5 H2(g)", "rev-vdW-DF2": 5.3, "r²SCAN+rVV10": 5.98, "optB88-vdW": 5.27, "RPBE": 7.53, "range": "2.26 eV, 38% of their mean size (0.71 eV without RPBE)", "signs": "agree"}, "in_rev-vdW-DF2": {"bonded": "C to 1 Co (×2); C to 1 Si", "bonds_to_the_slab_Å": {"C8–Co(s)": [2.28], "C9–Co(s)": [2.17], "C11–Si(s)": [1.94]}, "own_bonds_Å": {"C1–C5": 1.53, "C5–C8": 1.51, "C8–C9": 1.4, "C9–C11": 1.51, "C11–C13": 1.55, "C8–C16": 1.53, "C13–C16": 1.55}, "bader_charge_e": -0.66, "bader_charges_e": {"C1": 0.02, "C5": 0.06, "C8": -0.09, "C9": -0.15, "C11": -0.59, "C13": 0.03, "C16": 0.03}, "work_function_eV": {"clean": 5.09, "with_it": 4.37}, "d_band_centre_of_the_bonded_atoms_when_clean_eV": -1.17, "largest_move_of_a_slab_atom_Å": 0.31, "poses_and_their_eV_above_it_on_the_structures_mesh": [["C to 1 Co (×2); C to 1 Si", 0.0], ["C to 1 Co (×2); C to 1 Si", 0.02], ["C to 1 Si", 0.07]], "structure_Å": "C1 0.00 0.00 3.49; H2 0.62 -0.66 4.12; H3 0.55 0.17 2.55; H4 -0.09 0.97 4.01; C5 -1.38 -0.60 3.24; H6 -2.02 0.12 2.70; H7 -1.87 -0.77 4.22; C8 -1.38 -1.94 2.54; C9 -2.54 -2.52 1.99; H10 -3.53 -2.06 2.05; C11 -2.41 -4.02 1.89; H12 -3.33 -4.56 2.18; C13 -1.20 -4.37 2.80; H14 -0.53 -5.11 2.34; H15 -1.57 -4.82 3.73; C16 -0.48 -3.03 3.09; H17 0.55 -3.00 2.70; H18 -0.39 -2.87 4.18; Co(s) -1.46 -1.78 0.27; Si(s) -1.97 -4.18 0.02"}, "run_times": ["a search for a fragment's poses with the learned potential PET-MAD (108 atoms): 1,318 s on 16 vCPUs (Intel Xeon).", "relaxations with a learned potential, and not DFT (108 atoms): 23 s on one shared H100.", "rev-vdW-DF2 relaxation of a slab, 6 runs (90 to 108 atoms): 25 to 628 s each on 16 vCPUs (AMD EPYC, Intel Xeon).", "rev-vdW-DF2 single point on a slab, with a search for lower electronic states, 3 runs (90 to 108 atoms): 59 to 470 s each on 16 vCPUs (AMD EPYC, Intel Xeon).", "r²SCAN+rVV10 single point on a slab, with a search for lower electronic states, 2 runs (90 to 108 atoms): 132 to 275 s each on 16 vCPUs (AMD EPYC).", "optB88-vdW single point on a slab, with a search for lower electronic states, 2 runs (90 to 108 atoms): 99 to 154 s each on 16 vCPUs (Intel Xeon).", "RPBE single point on a slab, with a search for lower electronic states, 2 runs (90 to 108 atoms): 38 to 72 s each on 16 vCPUs (AMD EPYC, Intel Xeon).", "rev-vdW-DF2 force constants of an adsorbate by finite differences in the DFT code, 3 runs (108 atoms): 457 to 757 s each on 16 vCPUs (AMD EPYC)."]}